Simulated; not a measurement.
{"formula": "KAsSe2", "space_group": "Cc", "property": "relaxed structure and ground state", "method": {"name": "PBE0", "program": "dft", "in_general": "The crystal is relaxed with density functional theory in a plane-wave PAW code, using PBE0, a hybrid functional with a quarter of exact exchange, with spin. DFT starts from a learned potential's guess (PET-MAD or PET-OMat) where that lies near the starting structure, and from the starting structure too where the guess goes far. A few collinear magnetic orders are tried wherever a moment survives, and the relaxation keeps the starting symmetry unless such an order lowers it. All this is at 0 K, for perfectly ordered crystals, without zero-point energy, spin–orbit coupling, a Hubbard U or long-range dispersion forces. Here r²SCAN relaxes each crystal first and searches its magnetic orders. PBE0 then relaxes it again on a coarser k-mesh, and its energy is corrected to the usual mesh by the change that r²SCAN shows between the two. In HSE06, where we tested it, that leaves an error of about 2 meV per atom in an insulator, and up to 20 in a metal. Where both functionals give a crystal no moments and a gap of over 0.15 eV, and r²SCAN shows that the coarser mesh displaces its structure, that is corrected in the same way.", "caveats": ["Here k is in the reciprocal axes of the conventional cell. PBE0 is meant for wide gaps. In our tests, those that it put under 5 eV were 0.5 eV too wide on average, though ZnO's and AgCl's were a little too narrow.", "It is sometimes given in P1, a subgroup of this structure's Cc."]}, "structure": {"cell": {"a": 7.871, "b": 11.17, "c": 12.725, "beta": 106.82}, "sites": [["K", "4a", 0, 0.0023, 0], ["K", "4a", 0.0654, 0.2718, 0.7597], ["As", "4a", 0.0131, 0.4242, 0.4479], ["As", "4a", 0.0797, 0.3591, 0.1828], ["Se", "4a", 0.3112, 0.495, 0.2143], ["Se", "4a", 0.3341, 0.2127, 0.0012], ["Se", "4a", 0.359, 0.041, 0.7539], ["Se", "4a", 0.406, 0.1162, 0.4913]], "relaxed_in": "PBE0", "starting_structure": "a calculated one from the Materials Project", "before_relaxation": {"space_group": "Cc", "cell": {"a": 7.836, "b": 10.796, "c": 12.763, "beta": 107.81}, "sites": [["K", "4a", 0, 0.014, 0], ["K", "4a", 0.0596, 0.2744, 0.7615], ["As", "4a", 0.0119, 0.4261, 0.4442], ["As", "4a", 0.0746, 0.3511, 0.1783], ["Se", "4a", 0.3071, 0.4932, 0.2112], ["Se", "4a", 0.3431, 0.2189, 0.0012], ["Se", "4a", 0.3488, 0.0459, 0.7471], ["Se", "4a", 0.3921, 0.1241, 0.4842]]}}, "values": {"volume_Å3_per_atom": 33.47, "density_g_per_cm3": 3.37, "formation_energy_eV_per_atom": -0.69, "band_gap_eV": 3.12, "least_direct_gap_eV": 3.18, "magnetic_order": "none"}, "measured": ["Measured at an unlisted temperature: a = 7.750 Å, b = 10.576 Å, c = 12.627 Å and β = 107.87° (Sheldrick and Häusler, Zeitschrift für anorganische und allgemeine Chemie 561, 139, 1988; COD 1540955). The relaxed volume is 8.7% larger. In the measured cell, the relaxed fractional coordinates put every atom within 0.18 Å of its measured place. One K atom's 2 nearest As in the measured crystal lie at a mean of 3.87 Å, and in the relaxed one the same atoms lie at a mean of 4.18 Å. Either the calculation or the measurement may be at fault, since published coordinates are often much less sure than the cell."], "notes_on_the_results": {"notes": ["Relaxed KAsSe₂: space group Cc, 16 atoms in the primitive cell, 33.47 Å³ per atom, 3.37 g/cm³", "Neighbours: K1 has 6 Se at 3.46 to 3.66 Å and 1 As at 3.79 Å [1 more Se at 4.32 Å]. K2 has 7 Se at 3.25 to 3.74 Å and 1 As at 3.94 Å [4 more As at 4.23 to 4.25 Å]. As1 and As2 have 3 Se at 2.31 to 2.45 Å and 1 K at 3.79 to 3.94 Å. Se1 and Se2 have 1 As at 2.31 to 2.32 Å and 4 K at 3.25 to 3.54 Å. Se3 has 2 As at 2.45 Å (96° apart) and 3 K (1 at 3.41, 1 at 3.48 and 1 at 3.66 Å). Se4 has 2 As at 2.43 and 2.44 Å (101° apart) and 2 K at 3.49 and 3.74 Å.", "Formation energy: −0.690 eV per atom, from bcc K (space group Im-3m), grey As (space group R-3m) and trigonal Se (space group P3_121).", "Magnetism: no moments.", "r²SCAN had relaxed the crystal to 32.00 Å³ per atom.", "Band gap (PBE0): 3.12 eV, indirect, from a point near k = (0, 0.35, 0) to the zone-boundary point k = (0, 1, 0). The least direct gap is 3.18 eV, at the zone-boundary point k = (0, 1, 0). On this structure r²SCAN's gap is 1.93 eV, and its least direct gap is 2.00 eV. Here k is in the reciprocal axes of the conventional cell. PBE0 is meant for wide gaps. In our tests, those that it put under 5 eV were 0.5 eV too wide on average, though ZnO's and AgCl's were a little too narrow."]}, "run_times": {"this_calculation": ["The learned potential PET-MAD, first guess at the structure, which DFT may not use (16 atoms): 12 s on 4 vCPUs (Intel Xeon).", "r²SCAN single point, 2 runs (16 atoms): 12 s (12 k-points) and 21 s (24 k-points, spin-polarised) on 4 vCPUs (AMD EPYC).", "r²SCAN single point, 2 runs (16 atoms, 75 k-points): 10 to 16 s each on 16 vCPUs.", "r²SCAN relaxation (16 atoms, 24 k-points, 7 steps): 27 s on 16 vCPUs (Intel Xeon).", "PBE0 relaxation (16 atoms, 12 k-points, 8 steps): 85 s on 16 vCPUs (AMD EPYC).", "r²SCAN single point with band energies, 2 runs (16 atoms, 18 k-points): 10 s (bands at 36 k-points) and 12 s (bands at 37 k-points) on 16 vCPUs (AMD EPYC).", "r²SCAN single point with band energies (16 atoms, 18 k-points, bands at 20 k-points): 31 s on 4 vCPUs (AMD EPYC).", "PBE0 single point with band energies (16 atoms, 18 k-points, bands at 3 k-points): 51 s on 16 vCPUs (AMD EPYC).", "Together these used 61 vCPU-minutes."]}}